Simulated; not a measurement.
{"film": "amorphous In–Sn–Zn oxide (In:Sn:Zn = 1:1:1)", "atoms_in_a_cell": {"In": 20, "Sn": 20, "Zn": 20, "O": 90}, "method": "Plane-wave PAW calculations in our DFT code, on periodic amorphous cells of 52 to 72 metal atoms, which a learned potential quenched and r²SCAN relaxed. The other methods are single points there, and the nuclei are at rest. DD-PBE0 has 1/ε∞ of exact exchange, and HISS is a double range-separated hybrid. DD-RSH-CAM has Thomas and Fermi's range here, counting any filled outer d shells, which isn't fitted to ε(q) as the published method's is. In the gaps that share is 0.256 and that range 1.28 Å⁻¹, while for ε∞ DD-PBE0's share is 1.11 over r²SCAN's ε∞ of the cell. The structures are from the one k-point (¼, ¼, ¼), and the levels and masses from a 2×2×2 mesh that includes Γ. Permittivities are by perturbation theory, with the field on a shifted 2×2×2 mesh in r²SCAN, and at that one k-point in DD-PBE0, which lowered a hybrid's ε∞ by 1% in a cell of InGaZnO₄. The middle of the smooth cutoff is at 540 eV, or 510 in the hybrids and 570 in TASK, and the ageing's trials were at 330.", "film's_making": "The film is modelled by 6 cubic and periodic cells of 150 atoms, with no surface and no hydrogen of their own. They're fully oxidised (In at +3, Sn at +4, Zn at +2), so no cation dopes them, and they have no carriers. A learned potential cooled each from a melt, at 30 K/ps from 1,900 to 700 K, at no pressure. Its cations began mixed at random, and cells so small can't show whether they would separate. 1 more of this film's cells was dropped for beginning to crystallise. r²SCAN relaxed the cells to zero pressure, though a cube keeps a shear stress, mostly of 1 to 2 GPa, and aged them: it put a vacancy (neutral, and +2) or a proton at each O, or a hydride beside each metal atom, relaxed, undid that and relaxed again, and kept forms that were over 0.04 eV lower with no O–O or metal–metal bond. A wider search can still find lower ones. A sputtered or ALD film isn't made so, and its structure may differ.", "definitions": "The gap is from the highest filled level to the lowest empty one. The former is a localised tail state, so it isn't a Tauc gap. An edge's zero is the electrostatic potential within 0.5 Å of the O nuclei, less the free atom's, as a mean. It depends on the PAW datasets, so only changes between films in one method mean anything. Those aren't band offsets, since the zero moves with O's neighbours, as a core level does. The mass is the mean of three at the conduction band's minimum, with no carriers. The ions' part is harmonic and at fixed strain, and one soft mode can raise it greatly, so a film's is its cells' median. A metal atom is bonded to each O within 2.65 Å for In, 2.6 Å for Sn and 2.5 Å for Zn. The number of atoms that a state is spread over is the inverse of the sum of their shares' squares. Bragg strength is the mean of the three largest |⟨exp(ik·r)⟩|², and crystal-like atoms are counted by Steinhardt's q₆, each for the more ordered of the cations and the anions. A cell that passed 0.35 or 25% was dropped.", "known_errors": "The following tests are of the same methods in amorphous In–Ga–Zn oxides, and not in this film. In one cell of InGaZnO₄, Γ alone gave gaps within 0.05 eV (1.1%) of this mesh's in r²SCAN, TASK, HSE06, PBE0, DD-RSH-CAM and G₀W₀, and finer meshes raised r²SCAN's ε∞ by 0.4%. G₀W₀'s gap there, at Γ, was 21% wider from HSE06 than from r²SCAN. Before any ageing, eight cells of InGaZnO₄ that were three times as large had mean gaps at Γ 11 ± 4% narrower in r²SCAN and 7 ± 2% in HSE06 than eight of 168 atoms (with standard errors). So the gap isn't converged in size, probably since a larger cell holds a deeper tail state. In r²SCAN those cells were 1.3 ± 0.8% denser, and their mean bonds 0.1 to 0.2% longer. For ten cells drawn at random across the films, r²SCAN in VASP (at 600 eV, with its own PAW datasets) gave gaps at Γ 1.2 to 2.7% narrower than our DFT code's, and pressures of 0.8 to 1.1 GPa, which our DFT code's stiffnesses turn into 0.8 to 1.2% more volume. With harder datasets, at 750 eV and Γ alone, one of them had −0.6 GPa.", "lab_check": "Measured amorphous oxides with Sn, Si or Mg were compared with the nearest of our films, or with a mean of two. Films with W, Al, Hf or any other added cation weren't checked, nor were any masses, edges or permittivities. Four densities, of In–Si and In–Sn oxides, were 7.2% off in r²SCAN (root mean square), and their changes by 60% of the measured ones, which misses our bars of 5 and 50%. In–Si's three were 5 to 9% too high and In–Sn's 4% too low, but they were measured in different ways. With no bar set, ours were 16 and 21% denser than an ALD Sn–Zn oxide and SnO₂ from solution. The peaks of nine In–O, Sn–O and Zn–O bond lengths were 0.8% off (root mean square), within our bar of 2%. Against six measured gaps of oxides with Sn or Mg, HSE06's were 17 to 45% too narrow (31% on average), which misses our bar of 15%, r²SCAN's 63% and TASK's 36%, while DD-RSH-CAM's were on average 18% too wide. HISS's and DD-PBE0's were 12 and 15% off, either way (root mean squares). No method gave the changes from film to film better than guessing none, though the papers' ways of reading a gap differ by about as much as their films do. A measured gap is an extrapolated onset, which leaves out the tail states that set these.", "cell": 4, "structure_in_r²SCAN": {"cube's_side_Å": 12.3231, "positions_Å": ["In 8.769 6.331 1.834", "In 2.164 6.637 2.239", "In 11.525 8.207 3.478", "In 4.347 1.352 1.369", "In 5.391 5.191 0.565", "In 3.373 7.047 5.517", "In 5.779 10.691 1.897", "In 3.316 3.921 3.331", "In 4.095 8.191 11.976", "In 11.912 11.132 4.685", "In 8.813 1.604 9.890", "In 7.370 2.746 1.102", "In 6.213 4.397 4.216", "In 7.169 3.432 7.474", "In 8.923 0.104 6.236", "In 9.528 9.243 6.456", "In 4.878 5.819 9.398", "In 9.203 2.931 4.637", "In 11.875 12.127 11.313", "In 11.545 5.779 11.639", "Sn 11.722 10.625 1.653", "Sn 0.743 1.634 2.238", "Sn 4.435 0.616 4.965", "Sn 6.157 7.557 6.808", "Sn 0.854 8.452 12.187", "Sn 7.661 0.510 3.023", "Sn 7.967 10.744 9.305", "Sn 8.088 4.708 10.955", "Sn 0.757 2.191 5.339", "Sn 4.010 3.092 6.972", "Sn 10.232 5.267 8.424", "Sn 1.858 10.278 9.446", "Sn 5.739 0.503 8.146", "Sn 8.911 6.125 5.022", "Sn 1.089 4.872 8.001", "Sn 2.319 4.869 11.593", "Sn 2.001 1.125 8.154", "Sn 5.591 7.324 3.151", "Sn 3.466 10.297 6.530", "Sn 7.896 7.641 9.442", "Zn 11.360 4.752 2.562", "Zn 2.548 11.347 0.439", "Zn 2.725 1.493 11.124", "Zn 2.824 9.936 3.288", "Zn 11.132 11.520 8.250", "Zn 8.683 11.787 0.326", "Zn 6.478 10.252 5.067", "Zn 8.615 9.368 2.925", "Zn 7.010 8.368 12.236", "Zn 12.086 2.725 10.143", "Zn 5.259 2.697 10.659", "Zn 11.479 8.038 9.172", "Zn 4.922 11.478 11.187", "Zn 5.209 9.364 9.152", "Zn 0.646 8.289 6.565", "Zn 2.501 7.523 8.642", "Zn 0.756 5.524 4.950", "Zn 9.876 8.893 12.025", "Zn 10.445 2.025 0.686", "Zn 10.812 2.226 7.256", "O 5.659 7.334 1.067", "O 8.077 7.678 6.054", "O 7.014 9.057 8.251", "O 6.109 12.022 4.159", "O 8.340 10.512 5.338", "O 4.834 11.770 6.702", "O 0.946 4.064 6.095", "O 5.628 1.862 6.436", "O 10.526 5.652 1.076", "O 7.951 11.021 2.020", "O 0.503 4.134 11.209", "O 11.113 2.525 5.338", "O 1.137 1.234 10.019", "O 3.285 11.266 4.731", "O 7.609 4.867 0.748", "O 10.398 10.797 0.062", "O 9.701 4.755 3.679", "O 2.092 11.452 7.748", "O 11.767 8.585 1.378", "O 9.689 7.305 8.633", "O 10.804 11.410 6.338", "O 5.853 11.206 9.511", "O 3.737 11.189 1.913", "O 5.367 3.128 0.840", "O 4.115 1.862 3.393", "O 11.447 8.823 5.549", "O 7.870 6.695 11.162", "O 4.279 6.987 7.560", "O 6.830 6.355 8.315", "O 10.505 10.302 3.220", "O 0.511 0.597 4.006", "O 5.248 4.171 8.044", "O 2.914 11.362 10.809", "O 2.652 4.733 1.383", "O 0.353 1.224 7.070", "O 8.552 4.090 8.880", "O 6.057 4.552 10.744", "O 8.836 1.222 1.377", "O 2.219 1.155 0.928", "O 6.693 1.947 9.221", "O 6.467 9.163 3.268", "O 1.526 6.493 6.707", "O 5.498 9.891 12.267", "O 4.607 0.985 11.591", "O 3.458 9.413 8.415", "O 1.431 3.002 3.564", "O 2.498 8.413 1.097", "O 1.083 6.440 0.057", "O 8.669 2.212 6.580", "O 3.373 3.309 11.015", "O 11.602 3.631 8.430", "O 7.367 6.207 3.419", "O 5.396 7.846 10.293", "O 12.279 10.968 9.687", "O 0.815 8.745 8.441", "O 8.355 12.068 10.759", "O 8.606 8.326 1.098", "O 10.823 1.590 11.155", "O 2.837 1.619 6.005", "O 4.367 4.002 5.220", "O 7.353 2.706 3.315", "O 2.243 8.629 10.699", "O 12.053 6.114 8.869", "O 0.799 10.554 0.104", "O 10.036 5.081 10.507", "O 11.883 0.308 1.243", "O 5.209 9.205 6.061", "O 2.317 3.243 8.125", "O 7.568 12.012 7.767", "O 8.213 9.245 10.710", "O 3.939 6.073 11.610", "O 2.530 5.735 4.115", "O 9.669 10.091 8.395", "O 11.646 2.977 1.814", "O 9.551 7.591 3.658", "O 3.969 1.394 8.630", "O 3.692 8.055 3.416", "O 0.787 10.098 3.236", "O 5.457 6.639 5.123", "O 8.340 2.810 11.516", "O 10.115 0.858 8.469", "O 11.430 8.018 11.129", "O 4.992 5.268 2.728", "O 2.296 8.898 5.716", "O 0.141 6.334 3.298", "O 9.150 0.787 4.252", "O 6.248 0.528 1.539", "O 10.251 5.568 6.430", "O 7.663 4.568 5.673", "O 2.487 5.693 9.391"], "greatest_shear_stress_from_being_held_cubic_GPa": 1.7}, "network_in_r²SCAN": {"percent_of_atoms_by_their_number_of_bonds": {"In": {"5": 20, "6": 75, "7": 5}, "Sn": {"5": 10, "6": 90}, "Zn": {"4": 75, "5": 20, "6": 5}, "O": {"2": 1, "3": 42, "4": 56, "5": 1}}, "bonds'_quartiles_Å": {"In–O": [2.121, 2.163, 2.285], "Sn–O": [2.035, 2.064, 2.116], "Zn–O": [1.948, 2.002, 2.089]}, "percent_of_linked_polyhedra_that_share": {"a corner": 74, "an edge": 23, "a face": 3}, "radius_of_a_cell's_widest_void_to_the_nuclei_Å": 2.2, "Bragg_strength": 0.18, "percent_of_crystal-like_atoms": 4, "mean_Bader_charges_e": {"In": 1.95, "Sn": 2.53, "Zn": 1.33, "O": -1.29}}, "edge_states_in_HSE06": {"highest_filled": {"atoms_that_it_is_spread_over": 7, "percent_on": {"In": 1, "Sn": 1, "Zn": 11, "O": 86}}, "lowest_empty": {"atoms_that_it_is_spread_over": 137, "percent_on": {"In": 19, "Sn": 16, "Zn": 13, "O": 52}}}, "warnings_on_these_values": ["permittivities: soft_polar_mode", "DD-PBE0's ε∞: coarse_field_mesh"], "values": {"gap, in eV": {"r²SCAN": 1.08, "TASK": 1.94, "HSE06": 2.17, "HISS": 3.11, "DD-PBE0": 2.92, "DD-RSH-CAM": 3.75}, "valence edge against a reference at the O atoms, in eV": {"r²SCAN": -10.14, "TASK": -10.63, "HSE06": -10.96, "HISS": -11.99, "DD-PBE0": -11.42, "DD-RSH-CAM": -12.26}, "conduction edge against a reference at the O atoms, in eV": {"r²SCAN": -9.06, "TASK": -8.7, "HSE06": -8.8, "HISS": -8.88, "DD-PBE0": -8.5, "DD-RSH-CAM": -8.51}, "electron's effective mass, in m₀": {"r²SCAN": 0.204, "TASK": 0.252, "HSE06": 0.227}, "optical permittivity ε∞": {"r²SCAN": 4.43, "DD-PBE0": 3.98}, "ions' part of the static permittivity": {"r²SCAN": 14.4}, "density, in g/cm³": {"r²SCAN": 6.58}, "mean In–O bond, in Å": {"r²SCAN": 2.215}, "mean Sn–O bond, in Å": {"r²SCAN": 2.084}, "mean Zn–O bond, in Å": {"r²SCAN": 2.032}, "mean number of bonds of In": {"r²SCAN": 5.85}, "mean number of bonds of Sn": {"r²SCAN": 5.9}, "mean number of bonds of Zn": {"r²SCAN": 4.3}, "mean number of bonds of O": {"r²SCAN": 3.57}}, "ageing_in_r²SCAN": {"trials": 1158, "distinct_lower_forms_found,_summed_over_their_rounds": 16, "lower_forms_taken": 4, "each_cell's_fall_in_energy_eV": [0.98], "like_trials_afterwards_at_random_sites": 24, "falls_of_over_0.04_eV_in_those": []}, "note_on_the_runs": "A run of the ageing, or of its test, holds up to about 50 relaxations, of which only the longest gives the steps and atoms below. A figure in a warning there is one run's.", "run_times": ["anneals by molecular dynamics, and relaxations with a learned potential, and not DFT, 3 runs (150 atoms): 143 to 735 s each on one shared H100.", "r²SCAN relaxation of the atoms and the volume, in our DFT code, 5 runs (150 atoms): 28 to 100 s each on 16 vCPUs (AMD EPYC, Intel Xeon).", "rough r²SCAN relaxations that age the cell, in our DFT code, 388 runs (149 to 151 atoms): 104 to 1,831 s each on 8 vCPUs (AMD EPYC, Intel Xeon).", "r²SCAN relaxations of the ageing's lower forms, in our DFT code, 4 runs (150 atoms): 62 to 610 s each on 16 vCPUs (Intel Xeon).", "permittivities by perturbation theory, in r²SCAN and then DD-PBE0, in our DFT code (150 atoms): 72 s on one H100.", "single points in r²SCAN, TASK, HSE06, HISS, DD-PBE0, DD-RSH-CAM, with the search for lower states, in our DFT code (150 atoms): 156 s on one H100.", "effective masses by perturbation theory, in r²SCAN, TASK and HSE06, in our DFT code (150 atoms): 23 s on one H100.", "r²SCAN relaxations that test the cell's ageing, in our DFT code (151 atoms): 1,652 s on 16 vCPUs (Intel Xeon)."]}